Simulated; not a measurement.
{"series": "The ions of TaClX, in the gas", "what_changes": "the ligand X", "about": "These values are gathered from the members' own records, and the series may have further members that aren't given here. A pair of members is compared in the methods that have both. The methods disagree on it if two put it in opposite orders, each by more than any stated margin, and it's otherwise too close to tell if one is within that margin. Signs are counted likewise. A percentage is null where the mean size is within the margin. Agreement between methods doesn't show that they're right.", "quantities": [{"quantity": "the vertical ionisation energy, in eV", "methods_and_checks": ["Single points in PySCF, in a triple-zeta basis with diffuse functions (quadruple zeta for CCSD(T)), on ωB97X-D3(BJ) structures, with a shared spin–orbit shift and, unless the value is vertical, zero-point energy. A member may never have been made. The check that follows covers only the members that are marked as within it. On 24 measured vertical ionisation energies of transition metals' compounds (d⁰ and d¹⁰ halides and oxides, metallocenes and two carbonyls), ωB97M-V is off by a mean of 0.22 eV (2.3%), which passes the limit of 5% that was set beforehand, as do its trends."], "members": [{"member": "TaHCl (X = H)", "note": "The doublet of TaHCl lies too close to its quartet to be sure of its spin.", "ωB97M-V": 7.73, "PBE0-D3(BJ)": 7.8, "r²SCAN-D4": 7.77, "B2GP-PLYP-D3(BJ)": 7.68, "CCSD(T)": 7.74}, {"member": "TaMeCl (X = Me)", "note": "The methods disagree on the spin of TaMeCl: the doublet is lower in ωB97M-V, by up to 0.07 eV. The relaxed TaMeCl is taken as the quartet in every method.", "ωB97M-V": 7.34, "PBE0-D3(BJ)": 7.39, "r²SCAN-D4": 7.33, "B2GP-PLYP-D3(BJ)": 7.29, "CCSD(T)": 7.39}, {"member": "TaEtCl (X = Et)", "note": "TaEtCl has 2 further Ta–H contacts at a bonding distance (2.09 Å). The methods disagree on the spin of TaEtCl: the quartet is lower in PBE0-D3(BJ), by up to 0.05 eV. The relaxed TaEtCl is taken as the doublet in every method. In the reference determinant of CCSD(T), TaEtCl is a mixture of spins (⟨S²⟩ is 1.05, against 0.75 for a pure doublet), which makes CCSD(T) less sure.", "ωB97M-V": 7.34, "PBE0-D3(BJ)": 7.11, "r²SCAN-D4": 7.12, "B2GP-PLYP-D3(BJ)": 7.21, "CCSD(T)": 7.27}, {"member": "TaFCl (X = F)", "note": "The doublet of TaFCl lies too close to its quartet to be sure of its spin.", "ωB97M-V": 8.28, "PBE0-D3(BJ)": 8.37, "r²SCAN-D4": 8.31, "B2GP-PLYP-D3(BJ)": 8.22, "CCSD(T)": 8.29}, {"member": "TaCl2 (X = Cl)", "note": "The methods disagree on the spin of TaCl2: the doublet is lower in ωB97M-V, by up to 0.03 eV. The relaxed TaCl2 is taken as the quartet in every method.", "ωB97M-V": 8.09, "PBE0-D3(BJ)": 8.14, "r²SCAN-D4": 8.08, "B2GP-PLYP-D3(BJ)": 8.01, "CCSD(T)": 8.09}, {"member": "TaClBr (X = Br)", "note": "The methods disagree on the spin of TaClBr: the doublet is lower in ωB97M-V, by up to 0.02 eV. The relaxed TaClBr is taken as the quartet in every method.", "ωB97M-V": 8.0, "PBE0-D3(BJ)": 8.02, "r²SCAN-D4": 7.96, "B2GP-PLYP-D3(BJ)": 7.89, "CCSD(T)": 7.99}, {"member": "TaCl(NH2) (X = NH2, amido)", "note": "The methods disagree on the spin of TaCl(NH2): the quartet is lower in PBE0-D3(BJ) and r²SCAN-D4, by up to 0.13 eV. The relaxed TaCl(NH2) is taken as the doublet in every method. In ωB97M-V, TaCl(NH2) is a mixture of spins (⟨S²⟩ is 0.95, against 0.75 for a pure doublet), and no energy is corrected for that.", "ωB97M-V": 7.44, "PBE0-D3(BJ)": 7.23, "r²SCAN-D4": 7.25, "B2GP-PLYP-D3(BJ)": 7.24, "CCSD(T)": 7.36}, {"member": "TaCl(NMe2) (X = NMe2, dimethylamido)", "note": "The methods disagree on the spin of TaCl(NMe2): the quartet is lower in PBE0-D3(BJ) and r²SCAN-D4, by up to 0.08 eV. The relaxed TaCl(NMe2) is taken as the doublet in every method. In ωB97M-V, TaCl(NMe2) is a mixture of spins (⟨S²⟩ is 0.94, against 0.75 for a pure doublet), and no energy is corrected for that.", "ωB97M-V": 6.89, "PBE0-D3(BJ)": 6.66, "r²SCAN-D4": 6.67, "B2GP-PLYP-D3(BJ)": 6.67, "CCSD(T)": 6.82}, {"member": "TaCl(OH) (X = OH, hydroxo)", "note": "The methods disagree on the spin of TaCl(OH): the doublet is lower in ωB97M-V, by up to 0.12 eV. The relaxed TaCl(OH) is taken as the quartet in every method.", "ωB97M-V": 7.54, "PBE0-D3(BJ)": 7.63, "r²SCAN-D4": 7.58, "B2GP-PLYP-D3(BJ)": 7.47, "CCSD(T)": 7.55}, {"member": "TaCl(OMe) (X = OMe, methoxo)", "note": "The methods disagree on the spin of TaCl(OMe): the quartet is lower in PBE0-D3(BJ) and r²SCAN-D4, by up to 0.14 eV. The relaxed TaCl(OMe) is taken as the doublet in every method. In ωB97M-V, TaCl(OMe) is a mixture of spins (⟨S²⟩ is 0.96, against 0.75 for a pure doublet), and no energy is corrected for that.", "ωB97M-V": 7.57, "PBE0-D3(BJ)": 7.32, "r²SCAN-D4": 7.34, "B2GP-PLYP-D3(BJ)": 7.31, "CCSD(T)": 7.43}, {"member": "TaCl(OEt) (X = OEt, ethoxo)", "note": "The methods disagree on the spin of TaCl(OEt): the quartet is lower in PBE0-D3(BJ) and r²SCAN-D4, by up to 0.14 eV. The relaxed TaCl(OEt) is taken as the doublet in every method. In ωB97M-V, TaCl(OEt) is a mixture of spins (⟨S²⟩ is 0.96, against 0.75 for a pure doublet), and no energy is corrected for that.", "ωB97M-V": 7.49, "PBE0-D3(BJ)": 7.24, "r²SCAN-D4": 7.26, "B2GP-PLYP-D3(BJ)": 7.23, "CCSD(T)": 7.36}], "agreement": {"margin": 0.05, "all methods": {"on_each_member's_sign": {"agree": 11, "disagree": 0}, "on_each_pair's_order": {"agree": 46, "disagree": 3, "too_close_to_tell": 6}}, "PBE0-D3(BJ) against ωB97M-V": {"on_each_member's_sign": {"agree": 11, "disagree": 0}, "on_each_pair's_order": {"agree": 48, "disagree": 3, "too_close_to_tell": 4}, "mean_difference": -0.0727, "mean_absolute_difference_as_percent_of_the_mean_size": 1.8, "mean_absolute_difference_in_changes_between_members_as_percent_of_their_mean_size": 38.0}, "r²SCAN-D4 against ωB97M-V": {"on_each_member's_sign": {"agree": 11, "disagree": 0}, "on_each_pair's_order": {"agree": 48, "disagree": 2, "too_close_to_tell": 5}, "mean_difference": -0.0945, "mean_absolute_difference_as_percent_of_the_mean_size": 1.5, "mean_absolute_difference_in_changes_between_members_as_percent_of_their_mean_size": 30.0}, "B2GP-PLYP-D3(BJ) against ωB97M-V": {"on_each_member's_sign": {"agree": 11, "disagree": 0}, "on_each_pair's_order": {"agree": 46, "disagree": 1, "too_close_to_tell": 8}, "mean_difference": -0.135, "mean_absolute_difference_as_percent_of_the_mean_size": 1.8, "mean_absolute_difference_in_changes_between_members_as_percent_of_their_mean_size": 21.3}, "CCSD(T) against ωB97M-V": {"on_each_member's_sign": {"agree": 11, "disagree": 0}, "on_each_pair's_order": {"agree": 48, "disagree": 0, "too_close_to_tell": 7}, "mean_difference": -0.0382, "mean_absolute_difference_as_percent_of_the_mean_size": 0.7, "mean_absolute_difference_in_changes_between_members_as_percent_of_their_mean_size": 16.0}}}, {"quantity": "the adiabatic ionisation energy, in eV", "methods_and_checks": ["Single points in PySCF, in a triple-zeta basis with diffuse functions (quadruple zeta for CCSD(T)), on ωB97X-D3(BJ) structures, with a shared spin–orbit shift and, unless the value is vertical, zero-point energy. A member may never have been made. Each ion has the lowest form that any start reached. Other isomers weren't searched for, and may lie lower. The check that follows covers only the members that are marked as within it. On 23 measured adiabatic ionisation energies of transition metals' compounds (small oxides, carbonyls, Cp compounds and three monofluorides), ωB97M-V is off by a mean of 0.22 eV (2.9%), which passes the limit of 5% that was set beforehand, as do its trends."], "members": [{"member": "TaHCl (X = H)", "note": "The doublet of TaHCl lies too close to its quartet to be sure of its spin.", "ωB97M-V": 7.44, "PBE0-D3(BJ)": 7.48, "r²SCAN-D4": 7.45, "B2GP-PLYP-D3(BJ)": 7.4, "CCSD(T)": 7.48}, {"member": "TaMeCl (X = Me)", "note": "The methods disagree on the spin of TaMeCl: the doublet is lower in ωB97M-V, by up to 0.07 eV. The relaxed TaMeCl is taken as the quartet in every method.", "ωB97M-V": 6.97, "PBE0-D3(BJ)": 6.98, "r²SCAN-D4": 6.92, "B2GP-PLYP-D3(BJ)": 6.93, "CCSD(T)": 7.06}, {"member": "TaEtCl (X = Et)", "note": "TaEtCl has 2 further Ta–H contacts at a bonding distance (2.09 Å). TaEtCl⁺ has 1 new Ta–C contact at a bonding distance (2.47 Å) and 1 new Ta–H contact at a bonding distance (2.07 Å). So this value isn't comparable with an intact ion's. The methods disagree on the spin of TaEtCl: the quartet is lower in PBE0-D3(BJ), by up to 0.05 eV. The relaxed TaEtCl is taken as the doublet in every method. In the reference determinant of CCSD(T), TaEtCl is a mixture of spins (⟨S²⟩ is 1.05, against 0.75 for a pure doublet), which makes CCSD(T) less sure.", "ωB97M-V": 7.03, "PBE0-D3(BJ)": 6.79, "r²SCAN-D4": 6.81, "B2GP-PLYP-D3(BJ)": 6.93, "CCSD(T)": 7.03}, {"member": "TaFCl (X = F)", "note": "The doublet of TaFCl lies too close to its quartet to be sure of its spin.", "ωB97M-V": 7.85, "PBE0-D3(BJ)": 7.92, "r²SCAN-D4": 7.85, "B2GP-PLYP-D3(BJ)": 7.87, "CCSD(T)": 7.96}, {"member": "TaCl2 (X = Cl)", "note": "The methods disagree on the spin of TaCl2: the doublet is lower in ωB97M-V, by up to 0.03 eV. The relaxed TaCl2 is taken as the quartet in every method.", "ωB97M-V": 7.72, "PBE0-D3(BJ)": 7.76, "r²SCAN-D4": 7.7, "B2GP-PLYP-D3(BJ)": 7.7, "CCSD(T)": 7.82}, {"member": "TaClBr (X = Br)", "note": "The methods disagree on the spin of TaClBr: the doublet is lower in ωB97M-V, by up to 0.02 eV. The relaxed TaClBr is taken as the quartet in every method.", "ωB97M-V": 7.65, "PBE0-D3(BJ)": 7.67, "r²SCAN-D4": 7.6, "B2GP-PLYP-D3(BJ)": 7.6, "CCSD(T)": 7.74}, {"member": "TaCl(NH2) (X = NH2, amido)", "note": "The methods disagree on the spin of TaCl(NH2): the quartet is lower in PBE0-D3(BJ) and r²SCAN-D4, by up to 0.13 eV. The relaxed TaCl(NH2) is taken as the doublet in every method. In ωB97M-V, TaCl(NH2) is a mixture of spins (⟨S²⟩ is 0.95, against 0.75 for a pure doublet), and no energy is corrected for that. Its own record has more doubts.", "ωB97M-V": 7.23, "PBE0-D3(BJ)": 7.01, "r²SCAN-D4": 7.02, "B2GP-PLYP-D3(BJ)": 7.07, "CCSD(T)": 7.22}, {"member": "TaCl(NMe2) (X = NMe2, dimethylamido)", "note": "The methods disagree on the spin of TaCl(NMe2): the quartet is lower in PBE0-D3(BJ) and r²SCAN-D4, by up to 0.08 eV. The relaxed TaCl(NMe2) is taken as the doublet in every method. In ωB97M-V, TaCl(NMe2) is a mixture of spins (⟨S²⟩ is 0.94, against 0.75 for a pure doublet), and no energy is corrected for that. Its own record has more doubts.", "ωB97M-V": 6.73, "PBE0-D3(BJ)": 6.49, "r²SCAN-D4": 6.5, "B2GP-PLYP-D3(BJ)": 6.51, "CCSD(T)": 6.69}, {"member": "TaCl(OH) (X = OH, hydroxo)", "note": "The methods disagree on the spin of TaCl(OH): the doublet is lower in ωB97M-V, by up to 0.12 eV. The relaxed TaCl(OH) is taken as the quartet in every method.", "ωB97M-V": 7.2, "PBE0-D3(BJ)": 7.27, "r²SCAN-D4": 7.22, "B2GP-PLYP-D3(BJ)": 7.21, "CCSD(T)": 7.32}, {"member": "TaCl(OMe) (X = OMe, methoxo)", "note": "The methods disagree on the spin of TaCl(OMe): the quartet is lower in PBE0-D3(BJ) and r²SCAN-D4, by up to 0.14 eV. The relaxed TaCl(OMe) is taken as the doublet in every method. In ωB97M-V, TaCl(OMe) is a mixture of spins (⟨S²⟩ is 0.96, against 0.75 for a pure doublet), and no energy is corrected for that.", "ωB97M-V": 7.31, "PBE0-D3(BJ)": 7.07, "r²SCAN-D4": 7.09, "B2GP-PLYP-D3(BJ)": 7.12, "CCSD(T)": 7.27}, {"member": "TaCl(OEt) (X = OEt, ethoxo)", "note": "The methods disagree on the spin of TaCl(OEt): the quartet is lower in PBE0-D3(BJ) and r²SCAN-D4, by up to 0.14 eV. The relaxed TaCl(OEt) is taken as the doublet in every method. In ωB97M-V, TaCl(OEt) is a mixture of spins (⟨S²⟩ is 0.96, against 0.75 for a pure doublet), and no energy is corrected for that. Its own record has more doubts.", "ωB97M-V": 7.2, "PBE0-D3(BJ)": 6.96, "r²SCAN-D4": 6.96, "B2GP-PLYP-D3(BJ)": 7.01, "CCSD(T)": 7.17}], "agreement": {"margin": 0.05, "all methods": {"on_each_member's_sign": {"agree": 11, "disagree": 0}, "on_each_pair's_order": {"agree": 47, "disagree": 2, "too_close_to_tell": 6}}, "PBE0-D3(BJ) against ωB97M-V": {"on_each_member's_sign": {"agree": 11, "disagree": 0}, "on_each_pair's_order": {"agree": 48, "disagree": 2, "too_close_to_tell": 5}, "mean_difference": -0.0845, "mean_absolute_difference_as_percent_of_the_mean_size": 1.8, "mean_absolute_difference_in_changes_between_members_as_percent_of_their_mean_size": 40.1}, "r²SCAN-D4 against ωB97M-V": {"on_each_member's_sign": {"agree": 11, "disagree": 0}, "on_each_pair's_order": {"agree": 49, "disagree": 2, "too_close_to_tell": 4}, "mean_difference": -0.11, "mean_absolute_difference_as_percent_of_the_mean_size": 1.6, "mean_absolute_difference_in_changes_between_members_as_percent_of_their_mean_size": 31.5}, "B2GP-PLYP-D3(BJ) against ωB97M-V": {"on_each_member's_sign": {"agree": 11, "disagree": 0}, "on_each_pair's_order": {"agree": 49, "disagree": 1, "too_close_to_tell": 5}, "mean_difference": -0.0891, "mean_absolute_difference_as_percent_of_the_mean_size": 1.3, "mean_absolute_difference_in_changes_between_members_as_percent_of_their_mean_size": 25.4}, "CCSD(T) against ωB97M-V": {"on_each_member's_sign": {"agree": 11, "disagree": 0}, "on_each_pair's_order": {"agree": 49, "disagree": 0, "too_close_to_tell": 6}, "mean_difference": 0.0391, "mean_absolute_difference_as_percent_of_the_mean_size": 0.8, "mean_absolute_difference_in_changes_between_members_as_percent_of_their_mean_size": 18.8}}}, {"quantity": "the adiabatic electron affinity, in eV", "methods_and_checks": ["Single points in PySCF, in a triple-zeta basis with diffuse functions (quadruple zeta for CCSD(T)), on ωB97X-D3(BJ) structures, with a shared spin–orbit shift and, unless the value is vertical, zero-point energy. A member may never have been made. Each ion has the lowest form that any start reached. Other isomers weren't searched for, and may lie lower. The check that follows covers only the members that are marked as within it. On 36 measured adiabatic electron affinities of transition metals' compounds (mostly oxides and carbonyls, with only two halides), ωB97M-V is off by a mean of 0.20 eV (9.8%), which passes the limit of 12% that was set beforehand, as do its trends."], "members": [{"member": "TaHCl (X = H)", "note": "The methods disagree on the spin of TaHCl⁻: the quintet is lower in PBE0-D3(BJ) and r²SCAN-D4, by up to 0.13 eV. The relaxed TaHCl⁻ is taken as the triplet in every method. The doublet of TaHCl lies too close to its quartet to be sure of its spin.", "ωB97M-V": 1.48, "PBE0-D3(BJ)": 1.17, "r²SCAN-D4": 1.09, "B2GP-PLYP-D3(BJ)": 1.39, "CCSD(T)": 1.46}, {"member": "TaMeCl (X = Me)", "note": "The methods disagree on the spin of TaMeCl: the doublet is lower in ωB97M-V, by up to 0.07 eV. The relaxed TaMeCl is taken as the quartet in every method. The methods disagree on the spin of TaMeCl⁻: the singlet is lower in r²SCAN-D4, by up to 0.05 eV. The relaxed TaMeCl⁻ is taken as the triplet in every method.", "ωB97M-V": 1.32, "PBE0-D3(BJ)": 0.99, "r²SCAN-D4": 0.89, "B2GP-PLYP-D3(BJ)": 1.23, "CCSD(T)": 1.32}, {"member": "TaEtCl (X = Et)", "note": "TaEtCl has 2 further Ta–H contacts at a bonding distance (2.09 Å). The methods disagree on the spin of TaEtCl: the quartet is lower in PBE0-D3(BJ), by up to 0.05 eV. The relaxed TaEtCl is taken as the doublet in every method. The methods disagree on the spin of TaEtCl⁻: the singlet is lower in r²SCAN-D4, by up to 0.21 eV. The relaxed TaEtCl⁻ is taken as the triplet in every method. Its own record has more doubts.", "ωB97M-V": 0.76, "PBE0-D3(BJ)": 0.71, "B2GP-PLYP-D3(BJ)": 0.75, "CCSD(T)": 0.85}, {"member": "TaFCl (X = F)", "note": "The methods disagree on the spin of TaFCl⁻: the singlet is lower in r²SCAN-D4, by up to 0.11 eV. The relaxed TaFCl⁻ is taken as the triplet in every method. The doublet of TaFCl lies too close to its quartet to be sure of its spin.", "ωB97M-V": 1.6, "PBE0-D3(BJ)": 1.27, "r²SCAN-D4": 1.13, "B2GP-PLYP-D3(BJ)": 1.47, "CCSD(T)": 1.54}, {"member": "TaCl2 (X = Cl)", "note": "The methods disagree on the spin of TaCl2: the doublet is lower in ωB97M-V, by up to 0.03 eV. The relaxed TaCl2 is taken as the quartet in every method. The methods disagree on the spin of TaCl2⁻: the singlet is lower in r²SCAN-D4, by up to 0.10 eV. The relaxed TaCl2⁻ is taken as the triplet in every method.", "ωB97M-V": 1.7, "PBE0-D3(BJ)": 1.34, "r²SCAN-D4": 1.2, "B2GP-PLYP-D3(BJ)": 1.56, "CCSD(T)": 1.62}, {"member": "TaClBr (X = Br)", "note": "The methods disagree on the spin of TaClBr: the doublet is lower in ωB97M-V, by up to 0.02 eV. The relaxed TaClBr is taken as the quartet in every method. The methods disagree on the spin of TaClBr⁻: the singlet is lower in r²SCAN-D4, by up to 0.09 eV. The relaxed TaClBr⁻ is taken as the triplet in every method.", "ωB97M-V": 1.73, "PBE0-D3(BJ)": 1.37, "r²SCAN-D4": 1.23, "B2GP-PLYP-D3(BJ)": 1.59, "CCSD(T)": 1.63}, {"member": "TaCl(NH2) (X = NH2, amido)", "note": "The methods disagree on the spin of TaCl(NH2): the quartet is lower in PBE0-D3(BJ) and r²SCAN-D4, by up to 0.13 eV. The relaxed TaCl(NH2) is taken as the doublet in every method. The methods disagree on the spin of TaCl(NH2)⁻: the singlet is lower in r²SCAN-D4, by up to 0.06 eV. The relaxed TaCl(NH2)⁻ is taken as the triplet in every method. Its own record has more doubts.", "ωB97M-V": 0.87, "PBE0-D3(BJ)": 0.82, "r²SCAN-D4": 0.64, "B2GP-PLYP-D3(BJ)": 0.9, "CCSD(T)": 0.97}, {"member": "TaCl(NMe2) (X = NMe2, dimethylamido)", "note": "The methods disagree on the spin of TaCl(NMe2): the quartet is lower in PBE0-D3(BJ) and r²SCAN-D4, by up to 0.08 eV. The relaxed TaCl(NMe2) is taken as the doublet in every method. The methods disagree on the spin of TaCl(NMe2)⁻: the singlet is lower in r²SCAN-D4, by up to 0.06 eV. The relaxed TaCl(NMe2)⁻ is taken as the triplet in every method. Its own record has more doubts.", "ωB97M-V": 0.71, "PBE0-D3(BJ)": 0.63, "r²SCAN-D4": 0.45, "B2GP-PLYP-D3(BJ)": 0.71, "CCSD(T)": 0.77}, {"member": "TaCl(OH) (X = OH, hydroxo)", "note": "The methods disagree on the spin of TaCl(OH): the doublet is lower in ωB97M-V, by up to 0.12 eV. The relaxed TaCl(OH) is taken as the quartet in every method. The methods disagree on the spin of TaCl(OH)⁻: the singlet is lower in r²SCAN-D4, by up to 0.09 eV. The relaxed TaCl(OH)⁻ is taken as the triplet in every method.", "ωB97M-V": 1.23, "PBE0-D3(BJ)": 0.92, "r²SCAN-D4": 0.78, "B2GP-PLYP-D3(BJ)": 1.1, "CCSD(T)": 1.18}, {"member": "TaCl(OMe) (X = OMe, methoxo)", "note": "The methods disagree on the spin of TaCl(OMe): the quartet is lower in PBE0-D3(BJ) and r²SCAN-D4, by up to 0.14 eV. The relaxed TaCl(OMe) is taken as the doublet in every method. The methods disagree on the spin of TaCl(OMe)⁻: the singlet is lower in r²SCAN-D4, by up to 0.09 eV. The relaxed TaCl(OMe)⁻ is taken as the triplet in every method. Its own record has more doubts.", "ωB97M-V": 0.84, "PBE0-D3(BJ)": 0.83, "r²SCAN-D4": 0.62, "B2GP-PLYP-D3(BJ)": 0.85, "CCSD(T)": 0.92}, {"member": "TaCl(OEt) (X = OEt, ethoxo)", "note": "The methods disagree on the spin of TaCl(OEt): the quartet is lower in PBE0-D3(BJ) and r²SCAN-D4, by up to 0.14 eV. The relaxed TaCl(OEt) is taken as the doublet in every method. The methods disagree on the spin of TaCl(OEt)⁻: the singlet is lower in r²SCAN-D4, by up to 0.10 eV. The relaxed TaCl(OEt)⁻ is taken as the triplet in every method. Its own record has more doubts.", "ωB97M-V": 0.83, "PBE0-D3(BJ)": 0.81, "r²SCAN-D4": 0.61, "B2GP-PLYP-D3(BJ)": 0.84, "CCSD(T)": 0.91}]}, {"quantity": "the peak of the total cross section for ionisation by electrons, in Å²", "methods_and_checks": ["The binary-encounter-Bethe (BEB) model, on PySCF's Hartree–Fock orbitals with its threshold moved to DFT's ionisation energy, or on G₀W₀'s levels from ωB97X-D3(BJ). Both have core potentials beyond Ne. On 1 measured peak cross section of a transition metal's compound, BEB on Hartree–Fock's levels is off by 0.30 Å² (2.0%), but that is too few to judge."], "members": [{"member": "TaHCl (X = H)", "note": "The doublet of TaHCl lies too close to its quartet to be sure of its spin.", "BEB on Hartree–Fock's levels": 9.16, "BEB on G₀W₀'s levels": 10.3}, {"member": "TaMeCl (X = Me)", "note": "The methods disagree on the spin of TaMeCl: the doublet is lower in ωB97M-V, by up to 0.07 eV. The relaxed TaMeCl is taken as the quartet in every method.", "BEB on Hartree–Fock's levels": 11.7, "BEB on G₀W₀'s levels": 13.3}, {"member": "TaEtCl (X = Et)", "note": "TaEtCl has 2 further Ta–H contacts at a bonding distance (2.09 Å). The methods disagree on the spin of TaEtCl: the quartet is lower in PBE0-D3(BJ), by up to 0.05 eV. The relaxed TaEtCl is taken as the doublet in every method. In the reference determinant of CCSD(T), TaEtCl is a mixture of spins (⟨S²⟩ is 1.05, against 0.75 for a pure doublet), which makes CCSD(T) less sure.", "BEB on Hartree–Fock's levels": 13.9, "BEB on G₀W₀'s levels": 16.0}, {"member": "TaFCl (X = F)", "note": "The doublet of TaFCl lies too close to its quartet to be sure of its spin.", "BEB on Hartree–Fock's levels": 9.06, "BEB on G₀W₀'s levels": 9.98}, {"member": "TaCl2 (X = Cl)", "note": "The methods disagree on the spin of TaCl2: the doublet is lower in ωB97M-V, by up to 0.03 eV. The relaxed TaCl2 is taken as the quartet in every method.", "BEB on Hartree–Fock's levels": 11.5, "BEB on G₀W₀'s levels": 12.5}, {"member": "TaClBr (X = Br)", "note": "The methods disagree on the spin of TaClBr: the doublet is lower in ωB97M-V, by up to 0.02 eV. The relaxed TaClBr is taken as the quartet in every method.", "BEB on Hartree–Fock's levels": 12.4, "BEB on G₀W₀'s levels": 13.4}, {"member": "TaCl(NH2) (X = NH2, amido)", "note": "The methods disagree on the spin of TaCl(NH2): the quartet is lower in PBE0-D3(BJ) and r²SCAN-D4, by up to 0.13 eV. The relaxed TaCl(NH2) is taken as the doublet in every method. In ωB97M-V, TaCl(NH2) is a mixture of spins (⟨S²⟩ is 0.95, against 0.75 for a pure doublet), and no energy is corrected for that.", "BEB on Hartree–Fock's levels": 11.1, "BEB on G₀W₀'s levels": 12.7}, {"member": "TaCl(NMe2) (X = NMe2, dimethylamido)", "note": "The methods disagree on the spin of TaCl(NMe2): the quartet is lower in PBE0-D3(BJ) and r²SCAN-D4, by up to 0.08 eV. The relaxed TaCl(NMe2) is taken as the doublet in every method. In ωB97M-V, TaCl(NMe2) is a mixture of spins (⟨S²⟩ is 0.94, against 0.75 for a pure doublet), and no energy is corrected for that.", "BEB on Hartree–Fock's levels": 16.0, "BEB on G₀W₀'s levels": 18.4}, {"member": "TaCl(OH) (X = OH, hydroxo)", "note": "The methods disagree on the spin of TaCl(OH): the doublet is lower in ωB97M-V, by up to 0.12 eV. The relaxed TaCl(OH) is taken as the quartet in every method.", "BEB on Hartree–Fock's levels": 10.5, "BEB on G₀W₀'s levels": 11.6}, {"member": "TaCl(OMe) (X = OMe, methoxo)", "note": "The methods disagree on the spin of TaCl(OMe): the quartet is lower in PBE0-D3(BJ) and r²SCAN-D4, by up to 0.14 eV. The relaxed TaCl(OMe) is taken as the doublet in every method. In ωB97M-V, TaCl(OMe) is a mixture of spins (⟨S²⟩ is 0.96, against 0.75 for a pure doublet), and no energy is corrected for that.", "BEB on Hartree–Fock's levels": 12.4, "BEB on G₀W₀'s levels": 14.2}, {"member": "TaCl(OEt) (X = OEt, ethoxo)", "note": "The methods disagree on the spin of TaCl(OEt): the quartet is lower in PBE0-D3(BJ) and r²SCAN-D4, by up to 0.14 eV. The relaxed TaCl(OEt) is taken as the doublet in every method. In ωB97M-V, TaCl(OEt) is a mixture of spins (⟨S²⟩ is 0.96, against 0.75 for a pure doublet), and no energy is corrected for that.", "BEB on Hartree–Fock's levels": 14.8, "BEB on G₀W₀'s levels": 16.9}], "agreement": {"BEB on G₀W₀'s levels against BEB on Hartree–Fock's levels": {"on_each_member's_sign": {"agree": 11, "disagree": 0}, "on_each_pair's_order": {"agree": 53, "disagree": 1, "too_close_to_tell": 1}, "mean_difference": 1.52, "mean_absolute_difference_as_percent_of_the_mean_size": 12.6, "mean_absolute_difference_in_changes_between_members_as_percent_of_their_mean_size": 23.9}}}, {"quantity": "the mean static electronic polarisability, in Å³", "methods_and_checks": ["ωB97M-V without its VV10 term, in PySCF, with all electrons in x2c-TZVPPall and diffuse functions. The polarisability is the electronic part alone, from the dipole in small static fields. The check that follows covers only the members that are marked as within it. On 16 measured polarisabilities (of hydrides, halides, three metallocenes and OsO4), ωB97M-V is off by a mean of 0.31 Å³ (3.6%), which passes the limit of 6% that was set beforehand, as do its trends."], "members": [{"member": "TaHCl (X = H)", "note": "The doublet of TaHCl lies too close to its quartet to be sure of its spin.", "ωB97M-V": 10.4}, {"member": "TaMeCl (X = Me)", "note": "The methods disagree on the spin of TaMeCl: the doublet is lower in ωB97M-V, by up to 0.07 eV. The relaxed TaMeCl is taken as the quartet in every method.", "ωB97M-V": 12.0}, {"member": "TaEtCl (X = Et)", "note": "TaEtCl has 2 further Ta–H contacts at a bonding distance (2.09 Å). The methods disagree on the spin of TaEtCl: the quartet is lower in PBE0-D3(BJ), by up to 0.05 eV. The relaxed TaEtCl is taken as the doublet in every method. In the reference determinant of CCSD(T), TaEtCl is a mixture of spins (⟨S²⟩ is 1.05, against 0.75 for a pure doublet), which makes CCSD(T) less sure.", "ωB97M-V": 14.8}, {"member": "TaFCl (X = F)", "note": "The doublet of TaFCl lies too close to its quartet to be sure of its spin.", "ωB97M-V": 9.27}, {"member": "TaCl2 (X = Cl)", "note": "The methods disagree on the spin of TaCl2: the doublet is lower in ωB97M-V, by up to 0.03 eV. The relaxed TaCl2 is taken as the quartet in every method.", "ωB97M-V": 11.2}, {"member": "TaClBr (X = Br)", "note": "The methods disagree on the spin of TaClBr: the doublet is lower in ωB97M-V, by up to 0.02 eV. The relaxed TaClBr is taken as the quartet in every method.", "ωB97M-V": 12.2}, {"member": "TaCl(NH2) (X = NH2, amido)", "note": "The methods disagree on the spin of TaCl(NH2): the quartet is lower in PBE0-D3(BJ) and r²SCAN-D4, by up to 0.13 eV. The relaxed TaCl(NH2) is taken as the doublet in every method. In ωB97M-V, TaCl(NH2) is a mixture of spins (⟨S²⟩ is 0.95, against 0.75 for a pure doublet), and no energy is corrected for that.", "ωB97M-V": 12.2}, {"member": "TaCl(NMe2) (X = NMe2, dimethylamido)", "note": "The methods disagree on the spin of TaCl(NMe2): the quartet is lower in PBE0-D3(BJ) and r²SCAN-D4, by up to 0.08 eV. The relaxed TaCl(NMe2) is taken as the doublet in every method. In ωB97M-V, TaCl(NMe2) is a mixture of spins (⟨S²⟩ is 0.94, against 0.75 for a pure doublet), and no energy is corrected for that.", "ωB97M-V": 16.2}, {"member": "TaCl(OH) (X = OH, hydroxo)", "note": "The methods disagree on the spin of TaCl(OH): the doublet is lower in ωB97M-V, by up to 0.12 eV. The relaxed TaCl(OH) is taken as the quartet in every method.", "ωB97M-V": 10.2}, {"member": "TaCl(OMe) (X = OMe, methoxo)", "note": "The methods disagree on the spin of TaCl(OMe): the quartet is lower in PBE0-D3(BJ) and r²SCAN-D4, by up to 0.14 eV. The relaxed TaCl(OMe) is taken as the doublet in every method. In ωB97M-V, TaCl(OMe) is a mixture of spins (⟨S²⟩ is 0.96, against 0.75 for a pure doublet), and no energy is corrected for that.", "ωB97M-V": 13.1}, {"member": "TaCl(OEt) (X = OEt, ethoxo)", "note": "The methods disagree on the spin of TaCl(OEt): the quartet is lower in PBE0-D3(BJ) and r²SCAN-D4, by up to 0.14 eV. The relaxed TaCl(OEt) is taken as the doublet in every method. In ωB97M-V, TaCl(OEt) is a mixture of spins (⟨S²⟩ is 0.96, against 0.75 for a pure doublet), and no energy is corrected for that.", "ωB97M-V": 14.9}]}]}